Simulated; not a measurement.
{"formula": "BiPO4", "space_group": "P2_1/c", "property": "point defect", "of": {"defect": "S on O's site", "site": ["O", "4e", 0.1814, 0.5067, 0.2393]}, "method": {"name": "r²SCAN supercell at one k-point, searched from several starting structures in PBEsol, corrected for its size, and set against HSE06's band edges", "program": "VASP 6.6.1, with our DFT code for the band edges and the permittivity, and pydefect 0.10.1 for the correction"}, "notes": ["The remaining notes are on the crystal's structure and ground state.", "With spin–orbit coupling a gap in r²SCAN is usually too narrow, so it needn't be nearer the real one than the gap without."], "values": {"host_band_gap_eV": 5.33, "stable_charges": [4, 2, 0, -4], "further_charges_may_be_stable": true, "transition_levels": [{"charges": "+4/+2", "above_valence_band_eV": 1.33, "below_conduction_band_eV": 3.99}, {"charges": "+2/0", "above_valence_band_eV": 1.56, "below_conduction_band_eV": 3.77}, {"charges": "0/-4", "above_valence_band_eV": 4.97, "below_conduction_band_eV": 0.35}], "formation_energy_with_fermi_level_at_valence_band_top_eV": {"+4": -4.37, "+3": -2.51, "+2": -1.7, "+1": 0.02, "0": 1.42, "-1": 6.61, "-2": 11.45, "-3": 16.63, "-4": 21.32}, "formation_energy_with_fermi_level_in_mid_gap_eV": 1.42, "growth_for_these_energies": {"favours_the_defect": "most", "chemical_potentials_from_elements_at_0_K_eV": {"S": -0.71, "O": -3.07}, "in_equilibrium_with": ["solid Bi₂P₄O₁₃ from the Materials Project", "solid Bi₂S₃ from the Materials Project"]}, "capture_of_a_carrier": {"charge_before": 2, "captures": "electron", "zero_phonon_line_eV": 3.62, "relaxation_energy_eV": 2.94, "mean_phonon_energy_meV": 50, "huang_rhys_factor": 58.9, "classical_barrier_to_nonradiative_capture_eV": 0.04, "emission_peak_if_radiative_eV": null, "emission_width_at_300_K_eV": null}}, "structure": {"cell": {"a": 6.486, "b": 6.966, "c": 8.172, "beta": 126.43}, "sites": [["Bi", "4e", 0.1979, 0.1429, 0.2858], ["P", "4e", 0.315, 0.6623, 0.2018], ["O", "4e", 0.1418, 0.6577, 0.6233], ["O", "4e", 0.1814, 0.5067, 0.2393], ["O", "4e", 0.3542, 0.6014, 0.0376], ["O", "4e", 0.4072, 0.2042, 0.1155]], "relaxed_in": "r²SCAN", "starting_structure": "a calculated one from the Materials Project"}, "ground_state": {"method": "r²SCAN", "program": "our DFT code", "energy_above_hull_meV_per_atom": 0, "magnetic_order": "none"}, "notes_on_the_results": {"notes": ["Charges from +4 to −4 were calculated, in a supercell of 72 atoms whose images lie 9.5 Å apart. There, at one mean-value k-point, away from Γ, VASP relaxed 33 defect structures with PBEsol, and then, with r²SCAN, the best at each charge that the defect held. A relaxation stops, often at its first step in the second functional, once it is predicted to gain under 4 meV more in the first or 8 meV in the second, and that gain is counted. One that runs out of steps may have up to 50 meV left. The size correction (after Kumagai and Oba) uses a static permittivity of 21 to 72 by axis. Of three sites it is on the one that is lowest at a charge of 0, by 0.03 and 0.20 eV in PBEsol. Its other charges were started only there, and on another site its levels may differ. Of the four sites that O has, only three were calculated.", "Aligned by the mean electrostatic potential, HSE06's valence-band top lies 0.70 eV below r²SCAN's, and its conduction-band bottom 0.23 eV above r²SCAN's, whose gap is 4.40 eV with the supercell's settings. These values leave out spin–orbit coupling, which narrows the ground state's gap by 0.70 eV. Unless it is said below, a deep level stays put while those edges move, so its depth changes by that edge's shift.", "The level (+4/+2) takes more than one electron at once (negative U), and there the charge +3 lies 0.52 eV higher. The level (+2/0) takes more than one electron at once (negative U), and there the charge +1 lies 0.16 eV higher. The level (0/−4) takes more than one electron at once (negative U), and there the charge −1 lies 0.21 eV higher, −2 lies 0.08 eV higher and −3 lies 0.28 eV higher.", "At a charge of 0, it has 1 P at 1.97 Å and 2 Bi at 2.70 to 2.75 Å, where O had 1 P at 1.53 Å and 2 Bi at 2.53 to 2.56 Å, and lies 0.5 Å off the site. At a charge of +2, it has 1 O at 1.68 Å, where O had 1 P at 1.53 Å (of which 1 P is now 2.12 Å away), and lies 1.0 Å off the site. At a charge of +4, it has 2 O at 1.59 to 1.63 Å, where O had 1 P at 1.53 Å (of which 1 P is now 2.49 Å away), and lies 1.4 Å off the site, and one O atom has moved 0.7 Å towards the defect's site. At a charge of −4, it has 1 P at 2.06 Å and 2 Bi at 2.54 Å, where O had 1 P at 1.53 Å and 2 Bi at 2.53 to 2.56 Å, and lies 0.5 Å off the site, and 2 O atoms have moved 0.8 to 0.9 Å off their sites.", "At a charge of −2 it or the atoms near it can rearrange, but the best such structure that was found misses being stable by 0.08 eV where it comes nearest: it has 1 P at 2.07 Å and 2 Bi at 2.71 Å, where O had 1 P at 1.53 Å and 2 Bi at 2.53 to 2.56 Å, and lies 0.4 Å off the site, and one O atom has moved 1.0 Å off its site.", "At a charge of +2 the defect can capture an electron from the conduction-band bottom, which frees 3.62 eV. The atoms then move, by 7.4 amu^½ Å in mass-weighted distance, and give 2.94 eV to phonons, so the emission peaks at 0.68 eV. Of that relaxation, 0.41 eV is the correction for the cell's size, mostly for the ions' polarisation beyond it. The motion and its forces are only those within the cell. By the forces that set off that motion, the phonons' mean energy is 50 meV, and so the Huang–Rhys factor is 59. That makes the band 0.90 eV wide at half its height in the cold, and 1.04 eV at 300 K. The two states' parabolas cross 0.04 eV up, which is the classical barrier to capture without light. Any error in HSE06's gap passes into these energies. This capture is at the level (+2/+1), 1.71 eV above the valence-band top and 3.62 eV below the conduction-band bottom. That isn't among the levels above, since the state at a charge of +1 misses being stable by 0.16 eV where it comes nearest. In that state, with one unpaired electron and 58% of the atoms' spin on one S, it has 1 P at 2.04 Å and 2 Bi at 2.78 to 2.80 Å, where O had 1 P at 1.53 Å and 2 Bi at 2.53 to 2.56 Å, and lies 0.5 Å off the site. Stiff modes rule the phonons' mean energy, so the Huang–Rhys factor is a lower bound. By these energies so much of what the capture frees goes to phonons that it would hardly give light, so its peak and width are only for information. The electron is taken from its band's edge, though by this method it first traps itself in this crystal, by 0.56 eV, which would lower the zero-phonon line by as much. In our tests in GaN, this method's emission peaks were 0.15 to 0.9 eV too low.", "O₂ is taken as no richer than at 1000 K and 1 bar, and all else is at 0 K. With the Fermi level less than 1.09 eV above the valence-band top its energy is below zero, so it would form until it had pushed the Fermi level back.", "By this method, the last electron at a charge of −4 is bound hardly more deeply, if at all, than one that traps itself in the perfect crystal, which gains 0.56 eV with its self-interaction avoided. So it may belong or pass to the host, and that charge may not be stable. No charge more positive than +4 was calculated, though it may reach one, so a level may be missing, and the formation energy too high. An electron that might trap itself beside it wasn't sought. Only the nearest neighbours are listed, so longer bonds may be left out. In such a compound of Bi, HSE06's gap may be too wide as well as too narrow, and the levels' depths err with it. The edges' error also passes into the formation energies of charged states, and of those with a shallow or localised carrier.", "The remaining notes are on the crystal's structure and ground state.", "Without spin–orbit coupling, a wide gap in r²SCAN of an oxide of Bi is typically within about 10% of the measured edge of absorption."], "on_the_method": {"known_error": "This sort of defect wasn't checked systematically, but donors' levels deeper than 0.1 eV were 0.4 eV from measured ones on average, and anion vacancies' 0.6 eV; formation energies were 0.5 eV off for Schottky and Frenkel pairs, nearly all in halides, and a like calculation of neutral oxygen vacancies was 0.8 eV off."}}, "run_times": {"this_property": ["Our DFT code, r²SCAN single point (24 atoms, 36 k-points): 11 s on 4 vCPUs (AMD EPYC).", "Our DFT code, HSE06 single point with band energies (24 atoms, 3×3×3 k-mesh, bands at 4 k-points): 81 s on 16 vCPUs (Intel Xeon).", "Our DFT code, r²SCAN single point with band energies (24 atoms, 72 k-points, bands at 4 k-points): 9 s on 16 vCPUs (Intel Xeon).", "Our DFT code, r²SCAN DFPT Γ-point phonons, permittivity and Born charges with their ground state (24 atoms, 36 k-points, further k-points of its own for the field's response): 58 s on 16 vCPUs (AMD EPYC).", "pydefect, finite-size charge corrections, 36 runs: 2 to 4 s each on 4 vCPUs, summing to 1.7 min.", "Its runs, timed or not, include those on the perfect crystal, and any on an element, but not those behind its hull of competing phases."]}}